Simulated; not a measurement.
{"formula": "Rb2CaHg2Se4", "space_group": "C2/m", "property": "effective masses", "method": {"name": "r²SCAN+rVV10 without spin–orbit coupling or phonons, as the bare bands' conductivity masses, averaged over each edge's carriers at 300 K", "program": "The DFT code and BoltzTraP2 26.3.1", "known_error": "In our tests against HSE06 with spin–orbit coupling, r²SCAN's mean masses were 8% off for the electrons of 12 semiconductors and 13% off for the holes of nine, which were mostly too light."}, "notes": ["A carrier's mass is the harmonic mean over directions.", "The distance to the next band is the least at one k-point, among the states within 0.1 eV of the edge.", "Spin–orbit coupling on its heavy atoms can change the masses markedly.", "The remaining notes are on the crystal's structure and ground state.", "The gap in r²SCAN+rVV10 is typically 20 to 30% too narrow, by our tests.", "With spin–orbit coupling a gap in r²SCAN+rVV10 is usually too narrow, so it needn't be nearer the real one than the gap without."], "values": {"electron_mass_mₑ": 0.24, "electron_masses_by_direction_mₑ": {"along b": 0.18, "at 2° from the normal to the bc plane": 0.25, "at 2° from c": 0.32}, "electron_density_of_states_mass_mₑ": 0.23, "effective_density_of_conduction_states_at_300_K_per_cm3": 2.8e+18, "conduction_bottom_at": "Γ", "distance_to_the_next_conduction_band_eV": 0.59, "hole_mass_mₑ": 1.0, "hole_masses_by_direction_mₑ": {"at 12° from c": 0.78, "along b": 0.99, "at 12° from the normal to the bc plane": 1.7}, "hole_density_of_states_mass_mₑ": 2.2, "effective_density_of_valence_states_at_300_K_per_cm3": 8.3e+19, "valence_top_at": "Γ", "distance_to_the_next_valence_band_eV": 0.0}, "structure": {"cell": {"a": 16.236, "b": 4.316, "c": 8.072, "beta": 108.82}, "sites": [["Rb", "4i", 0.1258, 0, 0.5594], ["Ca", "2a", 0, 0, 0], ["Hg", "4i", 0.3353, 0, 0.0163], ["Se", "4i", 0.2057, 0, 0.1949], ["Se", "4i", 0.489, 0, 0.2434]], "relaxed_in": "r²SCAN+rVV10", "starting_structure": "a calculated one from the Alexandria database"}, "ground_state": {"method": "r²SCAN+rVV10", "program": "dft", "energy_above_hull_meV_per_atom": 16, "magnetic_order": "none"}, "run_times": {"this_property": ["r²SCAN+rVV10 single point with band energies, 6 runs (9 atoms, 36 k-points): from 10 s (bands at 58 k-points) to 22 s (bands at 320 k-points) on 16 vCPUs (Intel Xeon), summing to 98 s.", "r²SCAN+rVV10 single point with band energies (9 atoms, 36 k-points, bands at 1 k-point): 10 s on 4 vCPUs (Intel Xeon).", "BoltzTraP2, band interpolation and Boltzmann transport (9 atoms, 4 bands, 701 irreducible k-points): 33 s on 4 vCPUs (AMD EPYC).", "Together these used 29 vCPU-minutes."]}}